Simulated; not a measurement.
{"formula": "Cu2ZnGeSe4", "space_group": "I-4", "property": "relaxed structure and ground state", "method": {"name": "revPBE", "program": "dft", "in_general": "The crystal is relaxed with density functional theory in a plane-wave PAW code, using revPBE, a GGA functional, with spin. DFT starts from a learned potential's guess (PET-MAD or PET-OMat) where that lies near the starting structure, and from the starting structure too where the guess goes far. A few collinear magnetic orders are tried wherever a moment survives, and the relaxation keeps the starting symmetry unless such an order lowers it. All this is at 0 K, for perfectly ordered crystals, without zero-point energy, spin–orbit coupling, a Hubbard U or long-range dispersion forces."}, "structure": {"cell": {"a": 5.719, "c": 11.358}, "sites": [["Cu", "2a", 0, 0, 0], ["Cu", "2c", 0, 0.5, 0.25], ["Zn", "2b", 0, 0, 0.5], ["Ge", "2d", 0, 0.5, 0.75], ["Se", "8g", 0.2448, 0.2453, 0.1255]], "relaxed_in": "revPBE", "starting_structure": "a calculated one from the Open Quantum Materials Database", "before_relaxation": {"space_group": "I-4", "cell": {"a": 5.679, "c": 11.235}, "sites": [["Cu", "2a", 0, 0, 0], ["Cu", "2c", 0, 0.5, 0.25], ["Zn", "2b", 0, 0, 0.5], ["Ge", "2d", 0, 0.5, 0.75], ["Se", "8g", 0.2434, 0.2463, 0.1252]]}}, "values": {"volume_Å3_per_atom": 23.21, "density_g_per_cm3": 5.19, "formation_energy_eV_per_atom": -0.335, "band_gap_eV": 0.0, "magnetic_order": "none"}, "notes_on_the_results": {"notes": ["Relaxed Cu₂ZnGeSe₄: space group I-4, 8 atoms in the primitive cell, 23.21 Å³ per atom, 5.19 g/cm³", "Neighbours: Cu1 has 4 Se at 2.44 Å [CuSe₄ tetrahedron]. Cu2 has 4 Se at 2.47 Å [CuSe₄ tetrahedron]. Zn has 4 Se at 2.51 Å [ZnSe₄ tetrahedron]. Ge has 4 Se at 2.47 Å [GeSe₄ tetrahedron]. Se has 2 Cu at 2.44 and 2.47 Å, 1 Ge at 2.47 Å and 1 Zn at 2.51 Å.", "Formation energy: −0.335 eV per atom, from fcc Cu (space group Fm-3m), hcp Zn (space group P6_3/mmc), Ge (space group Fd-3m) and trigonal Se (space group P3_121).", "Magnetism: no moments. No lower state came from starting with parallel spins.", "Band gap (revPBE): none, or under 0.05 eV, as the valence and conduction bands touch or nearly do. They are at most 0.01 eV apart, and the search goes no further. The density of states at the Fermi level, averaged over about 0.1 eV, is under 0.02 per eV per atom."]}, "run_times": {"this_calculation": ["The learned potential PET-MAD, first guess at the structure, which DFT may not use (8 atoms): 13 s on 4 vCPUs (AMD EPYC).", "revPBE single point, 5 runs (8 atoms): from 9 s (200 k-points, light settings) to 18 s (432 k-points) on 4 vCPUs (AMD EPYC), summing to 59 s.", "revPBE relaxation (8 atoms, 245 k-points, 5 steps): 31 s on 4 vCPUs (AMD EPYC).", "revPBE single point with band energies, 4 runs (8 atoms, 245 k-points): from 10 s (bands at 18 k-points) to 29 s (bands at 150 k-points) on 4 vCPUs (AMD EPYC), summing to 70 s.", "revPBE single point with band energies (8 atoms, 245 k-points, bands at 642 k-points): 21 s on 16 vCPUs (AMD EPYC).", "Together these used 17 vCPU-minutes."]}}